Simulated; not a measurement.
{"property": "hyperfine couplings of a paramagnetic defect, as ESR and ENDOR would see them", "host": "tetragonal SrTiO₃", "formula": "SrTiO3", "defect": "Au on a site of Ti", "symbol": "Au_Ti", "charge": 0, "spin_S": "1/2", "method": "Every coupling is calculated by DFT, and not measured, in the plane-wave PAW program VASP 6.6.1 (a patched build), with the tensors as in Szász, Hornos, Marsman and Gali (Phys. Rev. B 88, 075202). Each is under its method's name: the screened hybrid HSE06; DD-PBE0, an unscreened hybrid with a share of 1/ε∞ = 0.177 of exact exchange (with ε∞ from r²SCAN in our DFT code); the meta-GGA r²SCAN; or the GGA PBEsol. With less exact exchange a trapped carrier tends to spread further. The cell has 130 sites, on r²SCAN's lattice from our DFT code, with the Γ point alone, a cutoff of 400 eV and the PAW files Au, O, Sr_sv_GW and Ti_sv. The starting structure and the spin came from an earlier search over sites, shapes and spins, in r²SCAN and HSE06 in our DFT code. HSE06 relaxed it at that spin, aiming at forces under 0.05 eV/Å. Each method was then made self-consistent at that one structure and spin, from HSE06's orbitals. The contact term includes VASP's perturbative term for the core's polarisation at Au, O and Ti, which VASP finds with a GGA's potential in every method. It leaves out the frozen core's polarisation at Sr. No quadrupole coupling is given for Au, as the field gradient there depends too much on the PAW file or on spin–orbit coupling. The calculation is scalar-relativistic, with no spin–orbit coupling, and so has no g shift and no orbital term. It has no vibrations either. Nuclear spins, moments and abundances are from EasySpin's table, after Stone (IAEA INDC(NDS)-0658 and 0650).", "lab_check": "For transition-metal guests' own nuclei, the method missed its check against 28 measured couplings: HSE06's median error in a coupling's size was 39%, with 8 within 30%. DD-PBE0's was 39%, r²SCAN's 51% and PBEsol's 48%. Even the 16 d³ and d⁵ ions of V to Fe, which have little orbital moment, were all too small in size in HSE06, by 30 to 57%. The 5 d⁷ and d⁸ ions of Co, Ni and Cu, whose orbital term is left out, were all too large, by 15 to 216%. For nuclei other than transition-metal guests' own, the method passed its check against 73 measured couplings of 45 centres: HSE06's median error in a coupling's size was 7%, with 65 within 30%. DD-PBE0's was 7%, r²SCAN's 10% and PBEsol's 19%. HSE06's median error in 16 measured quadrupole couplings' sizes was 8%, and 58 of 71 centres had the point group of their source's model. Signs weren't checked, and many of the measured values were read from abstracts or from others' tables. Another 8 measured centres have no finished calculation.", "known_error": "In tests in HSE06 on a few centres, the largest coupling of the atom with the most spin changed by up to 7% in a cell twice as large (5 centres, in SiC, AlN, Si₃N₄ and HfO₂), by up to 3% with a higher cutoff and finer grids (9 centres), and by under 1% when relaxed further (10). In the first two of those tests, weaker couplings changed by up to 11% and 6%. All of those were at the Γ point. For five more centres in smaller cells of InGaZnO₄, In₂O₃ and ZnO, three of them at a mean-value point, the higher cutoff and finer grids changed none by over 4%. In narrower gaps the spin reaches further, and the errors are larger: for Se⁺ in Si, in PBEsol, 512 sites on a mesh changed the nearest Si's coupling by about 20%, and a weaker one by over a factor of two. Each PAW file was tested on a few small radicals or free ions, against all-electron X2C in PySCF in the same functional, with the coupling's operator by our own code. Each isotope below has VASP's error in a for the worst test with s-like spin, and for the worst with pure p or d spin, whose a comes from polarisation alone, where there was such a test. Those errors are percentages of the all-electron HSE06 value, and a positive one lies on the side away from zero. With p or d spin, much of r²SCAN's and PBEsol's difference from HSE06 in a is this error in the core's treatment, so b and the atoms' spins compare the functionals more fairly. The field gradients weren't tested in that way. Quadrupole couplings of B, Zn, Ga, Ge and In may be somewhat off. Searching 47 defects again, with three times the random moves, found a state that was over 0.1 eV lower at 5 of their 154 stable charges (3%), all in oxides.", "definitions": "Couplings are for H = S·A·I, with the state's whole spin S, and include the sign of the isotope's magnetic moment. The isotropic part a is the contact term. The axial part b is half of the dipolar principal value of largest size, so an axial tensor has a + 2b along its axis and a − b across it. At g = 2, 28.0 MHz splits a line by 1 mT. Vzz is the electric field gradient's principal value of largest size, and η is |Vxx − Vyy|/|Vzz|. In the methods other than HSE06, b and Vzz are from the principal values whose axes lie nearest to HSE06's. An atom's spin is the net spin, in electrons, of all the space that is nearer to it than to any other atom, so a vacancy's is shared among its neighbours. The parts by angular momentum are those within its PAW sphere, which misses much of a diffuse orbital and can take in some of a neighbour's. Places are in Å from the defect's middle. They and the axes are in the Cartesian frame of the primitive cell below. A small v is a vacancy.", "notes": ["In the search this charge was never the lowest, at any Fermi level in the gap, so it would be seen only out of equilibrium, as after light or irradiation.", "Spin lies in the d shell of Au. Except in high-spin d⁵ and octahedral d³, the missing orbital term can change its couplings by up to a factor of three, or even their sign.", "A list of an atom's neighbours stops at twelve, so more can lie within its range of lengths.", "In the search for starts, HSE06's perfect cell of this host gained energy by distorting, so some of the distortion here may be the host's own."], "structure_in_HSE06": {"in_words": "One Au lies on a 6-fold site of Ti, with 6 O at 1.98 to 2.15 Å.", "atoms_as_element_x_y_z_spin": ["Au 0.00 0.00 0.00 0.43", "O -1.46 -1.32 -0.16 0.03", "O -1.33 1.46 0.17 0.02", "O 1.34 -1.46 -0.19 0.02", "O 1.48 1.33 0.12 0.02", "O 0.09 -0.25 2.12 0.20", "O -0.03 0.25 -2.14 0.17", "Sr 2.73 -0.01 -1.94 0.00", "Sr 2.72 -0.01 2.01 0.00", "Sr -0.04 -2.78 -1.94 0.00", "Sr -0.04 2.80 -1.93 0.00", "Sr -2.80 0.00 -1.94 0.00", "Sr -2.79 0.00 1.97 0.00", "Sr -0.03 2.77 2.00 0.00", "Sr -0.03 -2.79 1.99 0.00"]}, "spin_on_all_atoms_by_element": {"HSE06": {"Au": 0.43, "O": 0.5, "Sr": -0.01, "Ti": 0.08}, "DD-PBE0": {"Au": 0.42, "O": 0.5, "Sr": -0.01, "Ti": 0.09}, "r²SCAN": {"Au": 0.41, "O": 0.5, "Sr": -0.01, "Ti": 0.1}, "PBEsol": {"Au": 0.38, "O": 0.52, "Sr": -0.01, "Ti": 0.11}}, "isotopes": {"¹⁹⁷Au": {"I": "3/2", "γ/2π_MHz/T": 0.741, "Q_barn": 0.547, "natural_abundance_percent": 100.0, "tests_on_radicals": {"with pure d spin": {"all_electron_a_in_HSE06_MHz": -179, "VASP's_error_percent": {"HSE06": -9, "PBEsol": 14}}, "with s-like spin": {"all_electron_a_in_HSE06_MHz": 2786, "VASP's_error_percent": {"HSE06": 5, "r²SCAN": 8, "PBEsol": 12}}, "VASP's_error_in_b_in_HSE06_percent": 25}}, "¹⁷O": {"I": "5/2", "γ/2π_MHz/T": -5.774, "Q_barn": -0.0256, "natural_abundance_percent": 0.038, "tests_on_radicals": {"with s-like spin": {"all_electron_a_in_HSE06_MHz": -275, "VASP's_error_percent": {"HSE06": 3, "r²SCAN": 15, "PBEsol": 6}}, "with pure p spin": {"all_electron_a_in_HSE06_MHz": -58.8, "VASP's_error_percent": {"HSE06": 5, "r²SCAN": 69, "PBEsol": 19}}, "VASP's_error_in_b_in_HSE06_percent": 2}}, "⁴⁷Ti": {"I": "5/2", "γ/2π_MHz/T": -2.404, "Q_barn": 0.302, "natural_abundance_percent": 7.44, "tests_on_radicals": {"with pure d spin": {"all_electron_a_in_HSE06_MHz": 54.8, "VASP's_error_percent": {"HSE06": 21, "r²SCAN": -7}}, "with s-like spin": {"all_electron_a_in_HSE06_MHz": -40.1, "VASP's_error_percent": {"HSE06": -18, "r²SCAN": 28, "PBEsol": -20}}, "VASP's_error_in_b_in_HSE06_percent": 6}}, "⁸⁷Sr": {"I": "9/2", "γ/2π_MHz/T": -1.851, "Q_barn": 0.305, "natural_abundance_percent": 7.0, "tests_on_radicals": {"with s-like spin": {"all_electron_a_in_HSE06_MHz": -405, "VASP's_error_percent": {"HSE06": -2, "r²SCAN": 24, "PBEsol": -1}}, "VASP's_error_in_b_in_HSE06_percent": 8}}}, "about_the_shells": "No symmetry was imposed on the runs. The approximate point group has those of the crystal's operations that keep the nearby atoms within 0.07 Å (0.2 Å in a flexible network, if its bonds match), and the main spins and their couplings within 15%, in HSE06 or on a mesh if one was run. Spins and tensors are averaged over it, since the supercell and its k-point often have less symmetry than the defect. Where they split like nuclei by more than that, the group found is too low. A shell is the nuclei of one element that lie about as far from the defect's middle and whose principal values match within about 5% of the largest, by symmetry or by chance. Its values are their mean, and its place, neighbours and axis are those of one of them. Only the defect's own atoms, those with the most spin and the most strongly coupled are given, and none that lies nearly as close to the defect's image in the next cell. The values are for one frozen structure, whose spin can be gathered on fewer atoms than ESR finds. A real centre that hops or tunnels between like distortions shows their average, and one on another of the host's sites may differ.", "approximate_point_group": "C1", "shells": [{"nucleus": "¹⁹⁷Au", "count": 1, "role": "the defect's own and the one with the most spin in HSE06", "place_Å": "0.00 0.00 0.00", "neighbours": "6 O at 1.98 to 2.15 Å", "spin_on_each_atom": {"HSE06": 0.429, "DD-PBE0": 0.419, "r²SCAN": 0.411, "PBEsol": 0.383}, "spin_in_its_sphere_in_HSE06": {"p": -0.01, "d": 0.428}, "isotropic_a_MHz": {"r²SCAN": -40.7}, "core's_part_of_a_in_HSE06_MHz": -79.0, "axial_b_MHz": {"HSE06": 19.9, "DD-PBE0": 19.5, "r²SCAN": 18.6, "PBEsol": 18.1}, "principal_values_in_HSE06_MHz": [-78.8, -77.8, -18.6], "axis_of_b_in_HSE06": "0.02 -0.11 0.99"}, {"nucleus": "¹⁷O", "count": 1, "place_Å": "0.09 -0.25 2.12", "from_the_nearest_atom_with_the_most_spin_Å": 2.14, "neighbours": "1 Ti at 1.87 Å, 1 Au at 2.14 Å and 3 Sr at 2.54 to 2.89 Å", "spin_on_each_atom": {"HSE06": 0.203, "DD-PBE0": 0.2, "r²SCAN": 0.197, "PBEsol": 0.193}, "spin_in_its_sphere_in_HSE06": {"s": 0.015, "p": 0.177}, "isotropic_a_MHz": {"HSE06": -116, "DD-PBE0": -110, "r²SCAN": -118, "PBEsol": -96.0}, "core's_part_of_a_in_HSE06_MHz": 27.9, "axial_b_MHz": {"HSE06": -33.1, "DD-PBE0": -32.5, "r²SCAN": -31.9, "PBEsol": -30.0}, "principal_values_in_HSE06_MHz": [-182, -82.7, -82.6], "axis_of_b_in_HSE06": "0.08 -0.17 0.98", "quadrupole_coupling_eQVzz/h_MHz": {"HSE06": -5.45, "DD-PBE0": -5.35, "r²SCAN": -5.28, "PBEsol": -5.07}, "η_in_HSE06": 0.05}, {"nucleus": "¹⁷O", "count": 1, "place_Å": "-0.03 0.25 -2.14", "from_the_nearest_atom_with_the_most_spin_Å": 2.15, "neighbours": "1 Ti at 1.83 Å, 1 Au at 2.15 Å and 3 Sr at 2.56 to 2.80 Å", "spin_on_each_atom": {"HSE06": 0.171, "DD-PBE0": 0.17, "r²SCAN": 0.17, "PBEsol": 0.171}, "spin_in_its_sphere_in_HSE06": {"s": 0.014, "p": 0.148}, "isotropic_a_MHz": {"HSE06": -115, "DD-PBE0": -110, "r²SCAN": -116, "PBEsol": -97.0}, "core's_part_of_a_in_HSE06_MHz": 23.2, "axial_b_MHz": {"HSE06": -27.6, "DD-PBE0": -27.4, "r²SCAN": -27.3, "PBEsol": -26.5}, "principal_values_in_HSE06_MHz": [-171, -87.7, -87.5], "axis_of_b_in_HSE06": "0.00 -0.14 0.99", "quadrupole_coupling_eQVzz/h_MHz": {"HSE06": -4.2, "DD-PBE0": -4.13, "r²SCAN": -4.09, "PBEsol": -3.89}, "η_in_HSE06": 0.1}, {"nucleus": "¹⁷O", "count": 1, "place_Å": "1.48 1.33 0.12", "from_the_nearest_atom_with_the_most_spin_Å": 1.99, "neighbours": "1 Ti at 1.95 Å, 1 Au at 1.99 Å and 3 Sr at 2.63 to 2.81 Å", "spin_on_each_atom": {"HSE06": 0.023, "DD-PBE0": 0.024, "r²SCAN": 0.024, "PBEsol": 0.025}, "spin_in_its_sphere_in_HSE06": {"s": 0.002, "p": 0.021}, "isotropic_a_MHz": {"HSE06": -14.0, "DD-PBE0": -13.7, "r²SCAN": -15.1, "PBEsol": -13.1}, "core's_part_of_a_in_HSE06_MHz": 3.29, "axial_b_MHz": {"HSE06": -4.6, "DD-PBE0": -4.58, "r²SCAN": -4.47, "PBEsol": -4.44}, "principal_values_in_HSE06_MHz": [-23.2, -9.39, -9.36], "axis_of_b_in_HSE06": "0.75 0.66 0.00", "quadrupole_coupling_eQVzz/h_MHz": {"HSE06": -8.15, "DD-PBE0": -8.01, "r²SCAN": -7.88, "PBEsol": -7.52}, "η_in_HSE06": 0.03}, {"nucleus": "¹⁷O", "count": 2, "place_Å": "-1.46 -1.32 -0.16", "from_the_nearest_atom_with_the_most_spin_Å": 1.98, "neighbours": "1 Au at 1.98 Å, 1 Ti at 2.00 Å and 3 Sr at 2.59 to 2.84 Å", "spin_on_each_atom": {"HSE06": 0.025, "DD-PBE0": 0.025, "r²SCAN": 0.025, "PBEsol": 0.026}, "spin_in_its_sphere_in_HSE06": {"s": 0.002, "p": 0.021}, "isotropic_a_MHz": {"HSE06": -12.4, "DD-PBE0": -12.0, "r²SCAN": -13.7, "PBEsol": -11.4}, "core's_part_of_a_in_HSE06_MHz": 3.51, "axial_b_MHz": {"HSE06": -4.91, "DD-PBE0": -4.85, "r²SCAN": -4.68, "PBEsol": -4.55}, "principal_values_in_HSE06_MHz": [-22.2, -7.48, -7.43], "axis_of_b_in_HSE06": "0.75 0.64 0.15", "quadrupole_coupling_eQVzz/h_MHz": {"HSE06": -9.02, "DD-PBE0": -8.86, "r²SCAN": -8.73, "PBEsol": -8.35}, "η_in_HSE06": 0.03}, {"nucleus": "¹⁷O", "count": 1, "place_Å": "1.34 -1.46 -0.19", "from_the_nearest_atom_with_the_most_spin_Å": 1.99, "neighbours": "1 Ti at 1.97 Å, 1 Au at 1.99 Å and 3 Sr at 2.59 to 2.91 Å", "spin_on_each_atom": {"HSE06": 0.022, "DD-PBE0": 0.022, "r²SCAN": 0.021, "PBEsol": 0.023}, "spin_in_its_sphere_in_HSE06": {"s": 0.002, "p": 0.019}, "isotropic_a_MHz": {"HSE06": -12.6, "DD-PBE0": -12.4, "r²SCAN": -13.7, "PBEsol": -12.0}, "core's_part_of_a_in_HSE06_MHz": 3.04, "axial_b_MHz": {"HSE06": -4.32, "DD-PBE0": -4.27, "r²SCAN": -4.1, "PBEsol": -4.01}, "principal_values_in_HSE06_MHz": [-21.3, -8.32, -8.3], "axis_of_b_in_HSE06": "-0.64 0.75 0.15", "quadrupole_coupling_eQVzz/h_MHz": {"HSE06": -8.45, "DD-PBE0": -8.3, "r²SCAN": -8.18, "PBEsol": -7.82}, "η_in_HSE06": 0.01}, {"nucleus": "⁴⁷Ti", "count": 1, "place_Å": "-0.06 0.02 -3.95", "from_the_nearest_atom_with_the_most_spin_Å": 3.95, "neighbours": "6 O at 1.83 to 2.02 Å", "spin_on_each_atom": {"HSE06": 0.029, "DD-PBE0": 0.031, "r²SCAN": 0.034, "PBEsol": 0.035}, "spin_in_its_sphere_in_HSE06": {"s": 0.004, "p": 0.007, "d": 0.029}, "isotropic_a_MHz": {"HSE06": -12.6, "DD-PBE0": -12.4, "r²SCAN": -14.6, "PBEsol": -11.5}, "core's_part_of_a_in_HSE06_MHz": 1.73, "axial_b_MHz": {"HSE06": -2.23, "DD-PBE0": -2.3, "r²SCAN": -2.35, "PBEsol": -2.52}, "principal_values_in_HSE06_MHz": [-17.0, -10.4, -10.2], "axis_of_b_in_HSE06": "0.00 0.23 0.97", "quadrupole_coupling_eQVzz/h_MHz": {"HSE06": -19.2, "DD-PBE0": -19.0, "r²SCAN": -18.9, "PBEsol": -18.1}, "η_in_HSE06": 0.3}, {"nucleus": "⁸⁷Sr", "count": 1, "place_Å": "2.72 -0.01 2.01", "from_the_nearest_atom_with_the_most_spin_Å": 3.38, "neighbours": "12 O at 2.62 to 2.97 Å", "spin_on_each_atom": {"HSE06": -0.001, "DD-PBE0": -0.001, "r²SCAN": -0.001, "PBEsol": -0.001}, "spin_in_its_sphere_in_HSE06": {"d": -0.001}, "isotropic_a_MHz": {"HSE06": 0.73, "DD-PBE0": 0.69, "r²SCAN": 1.22, "PBEsol": 0.71}, "axial_b_MHz": {"HSE06": -0.02, "DD-PBE0": -0.02, "r²SCAN": -0.02, "PBEsol": -0.03}, "principal_values_in_HSE06_MHz": [0.76, 0.75, 0.69], "quadrupole_coupling_eQVzz/h_MHz": {"HSE06": 9.44, "DD-PBE0": 9.4, "r²SCAN": 9.56, "PBEsol": 9.0}, "η_in_HSE06": 0.42}], "agreement_between_methods": {"about": "Each is against HSE06. The overlap is 1 − Σ|s − s′|/Σ(|s| + |s′|) over all atoms, and is 1 where their spins are the same. The counts and the mean are over the shells above that have a principal value of 5 MHz or more in HSE06, and the mean is of the changes' sizes, in the principal value whose axis lies nearest to that of HSE06's largest.", "DD-PBE0": {"overlap_of_the_atoms'_spins": 0.99, "shells_with_the_same_sign_of_a": "7 of 7", "same_strongest_shell": true, "mean_change_in_the_largest_principal_value_percent": 4}, "r²SCAN": {"overlap_of_the_atoms'_spins": 0.97, "shells_with_the_same_sign_of_a": "7 of 7", "same_strongest_shell": true, "mean_change_in_the_largest_principal_value_percent": 7}, "PBEsol": {"overlap_of_the_atoms'_spins": 0.95, "shells_with_the_same_sign_of_a": "7 of 7", "same_strongest_shell": true, "mean_change_in_the_largest_principal_value_percent": 14}}, "host_crystal": {"space_group": "I4/mcm", "primitive_cell_Å": ["-5.5178 0.0000 0.0000", "0.0000 -5.5178 0.0000", "2.7589 2.7589 3.9129"], "supercell_matrix": [[-2, 1, 0], [-1, -1, 1], [2, 1, 3]], "nearest_image_Å": 12.3}, "run_times": ["a rough start in PBEsol or PBEsol+U, an HSE06 relaxation, and the couplings in HSE06 and then in the three other methods, in VASP (130 atoms): 6,143 s on 16 vCPUs (AMD EPYC)."]}